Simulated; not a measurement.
{"material": "GaSb/Hg₀.₁₈₇₅Zn₀.₈₁₂₅Te on GaSb(110)", "family": "junctions between semiconductors of different families", "design": {"substrate": "GaSb", "face": "110", "first": "GaSb", "second": "Hg0.1875Zn0.8125Te"}, "junction": "GaSb/Hg₀.₁₈₇₅Zn₀.₈₁₂₅Te on GaSb(110)", "substrate": "GaSb", "face": "110", "method": "VASP. Each layer is strained to the substrate's lattice and relaxed in r²SCAN+rVV10. Its band edges are HSE06's, plus the shift that spin–orbit coupling gives the valence edge in r²SCAN. A superlattice of the two, relaxed in r²SCAN, lines them up. An alloy's conduction edge is the centre of its lowest unfolded valley. Its valence edge comes from the centre of its cell's three top levels, split again by the standard three-band formula, with its parents' calculated splitting under this strain and the cell's own strength of spin–orbit coupling.", "check_against_measurements": {"summary": "Against 14 measured junctions between families, the barrier for holes missed by 0.38 eV on average and by up to 0.75. Ten have germanium or its tin alloy as one side, six of them from one laboratory, and all ten steps came out too large in size. Only two join a III–V to a II–VI, and both came out about 0.2 eV too small. The other two, with silicon and copper chloride, came out 0.6 eV too small, and silicon-rich layers were left out of these rules after that was seen. Ten were measured on (001), where the offset depends on the interface's make-up, and all were calculated on (110). Barriers for electrons missed by 0.34 on average, their changes were no better than predicting none, and the gaps weren't scored.", "properties": {"barrier for holes": {"bar": "missed, with values 0.38 eV off on average against a bar of 0.34, though its error in a change is 0.17 where predicting no change has 0.49", "least_change_taken_as_resolved": "0.65 eV"}}, "failed": {"barrier for electrons": "an error in a change of 0.34 eV, against a bar of 0.17 and 0.33 for predicting no change"}}, "limits": "The atoms are at rest and the interfaces abrupt. Each layer is taken as coherent and uniform, whether or not it could be grown so. This method's gaps are mostly too small, by up to about 0.3 eV in cubic III–V compounds, 0.5 in cubic II–VI ones and 0.9 in ZnO, so it can close a narrow gap that is really open. Real interfaces between families mix and dope each other, which is left out. Against the centre of the top levels in cells of 256 atoms, in r²SCAN without spin–orbit coupling, an alloy's valence edge was mostly within 0.04 eV, but up to 0.12 too low in alloys of very unlike anions, whose highest, partly localised level lay up to 0.18 above it. The small cell also mixes the valleys, so the conduction edge can lie 0.3 eV above the cell's lowest level, and is then uncertain by about 0.1.", "definition": "A barrier is the step in energy that a carrier meets in passing from the first layer into the second, as the mean of the superlattice's two interfaces. For electrons it is the second layer's conduction edge less the first's, and for holes the first layer's valence edge less the second's.", "barriers_eV": {"HSE06": {"electrons": 0.319, "holes": 0.57}, "HSE06 with spin–orbit coupling": {"electrons": 0.319, "holes": 0.54}}, "alignment_as_calculated": "of type I, with both carriers in the first layer, though its smaller barrier is near enough to zero for the method's error to change the type", "first_layer": {"material": "GaSb", "cell": "four atoms", "unstrained_a_by_Vegards_law_A": 6.109, "mean_strain_in_plane_percent": 0.0, "strain_along_growth_axis_percent": 0.0, "mean_tensile_stress_in_plane_GPa": -0.1, "mean_bond_lengths_A": {"Ga–Sb": 2.645}, "band_gap_eV": {"HSE06": 0.815, "HSE06 with spin–orbit coupling": 0.593}, "HSE06_valleys_above_conduction_edge_eV": {"Γ": [-0.0], "L": [0.19, 0.19, 0.19, 0.19], "Δ": [0.55, 0.55, 0.55], "X": [0.6, 0.6, 0.6]}, "r2SCAN_splitting_of_top_two_valence_bands_eV": 0.0, "structure_before_relaxing": {"cell_A": [[4.32, 0.0, 0.0], [0.0, 6.109, 0.0], [0.0, 0.0, 4.32]], "symbols": ["Ga", "Sb", "Ga", "Sb"], "positions_A": [[0.0, 0.0, 1.08], [0.0, 1.527, 3.24], [2.16, 3.054, 3.24], [2.16, 4.582, 1.08]]}, "structure_after_relaxing": {"cell_A": [[4.32, 0.0, 0.0], [0.0, 6.109, 0.0], [0.0, 0.0, 4.32]], "symbols": ["Ga", "Sb", "Ga", "Sb"], "positions_A": [[0.0, 0.0, 1.08], [0.0, 1.527, 3.24], [2.16, 3.054, 3.24], [2.16, 4.582, 1.08]]}}, "second_layer": {"material": "Hg0.1875Zn0.8125Te", "cell": "one special quasirandom structure of 32 atoms", "unstrained_a_by_Vegards_law_A": 6.171, "mean_strain_in_plane_percent": -1.0, "strain_along_growth_axis_percent": 0.74, "mean_tensile_stress_in_plane_GPa": -0.9, "mean_bond_lengths_A": {"Hg–Te": 2.792, "Zn–Te": 2.633}, "band_gap_eV": {"HSE06": 1.704, "HSE06 with spin–orbit coupling": 1.453}, "HSE06_valleys_above_conduction_edge_eV": {"Γ": [0.0], "L": [0.66, 0.66, 0.5, 0.5], "Δ": [1.05, 1.05, 0.96], "X": [1.03, 1.03, 0.97]}, "splitting_of_top_two_valence_bands_from_its_parents_under_this_strain_eV": 0.07, "small_cells_own_highest_level_above_the_valence_edge_eV": 0.015, "structure_before_relaxing": {"cell_A": [[8.639, 0.0, 0.0], [0.0, 12.218, 0.0], [0.0, 0.0, 8.78]], "symbols": ["Hg", "Te", "Zn", "Te", "Zn", "Te", "Zn", "Te", "Hg", "Te", "Zn", "Te", "Zn", "Te", "Zn", "Te", "Zn", "Te", "Zn", "Te", "Zn", "Te", "Zn", "Te", "Hg", "Te", "Zn", "Te", "Zn", "Te", "Zn", "Te"], "positions_A": [[0.0, 0.0, 1.098], [0.0, 1.527, 3.293], [2.16, 3.054, 3.293], [2.16, 4.582, 1.098], [0.0, 0.0, 5.488], [0.0, 1.527, 7.683], [2.16, 3.054, 7.683], [2.16, 4.582, 5.488], [0.0, 6.109, 1.098], [0.0, 7.636, 3.293], [2.16, 9.164, 3.293], [2.16, 10.691, 1.098], [0.0, 6.109, 5.488], [0.0, 7.636, 7.683], [2.16, 9.164, 7.683], [2.16, 10.691, 5.488], [4.32, 0.0, 1.098], [4.32, 1.527, 3.293], [6.48, 3.054, 3.293], [6.48, 4.582, 1.098], [4.32, 0.0, 5.488], [4.32, 1.527, 7.683], [6.48, 3.054, 7.683], [6.48, 4.582, 5.488], [4.32, 6.109, 1.098], [4.32, 7.636, 3.293], [6.48, 9.164, 3.293], [6.48, 10.691, 1.098], [4.32, 6.109, 5.488], [4.32, 7.636, 7.683], [6.48, 9.164, 7.683], [6.48, 10.691, 5.488]]}, "structure_after_relaxing": {"cell_A": [[8.639, 0.0, 0.0], [0.0, 12.218, 0.0], [0.0, 0.0, 8.791]], "symbols": ["Hg", "Te", "Zn", "Te", "Zn", "Te", "Zn", "Te", "Hg", "Te", "Zn", "Te", "Zn", "Te", "Zn", "Te", "Zn", "Te", "Zn", "Te", "Zn", "Te", "Zn", "Te", "Hg", "Te", "Zn", "Te", "Zn", "Te", "Zn", "Te"], "positions_A": [[-0.0, 0.019, 1.099], [-0.0, 1.586, 3.415], [2.187, 3.035, 3.354], [2.161, 4.379, 1.099], [-0.0, 0.005, 5.495], [0.0, 1.586, 7.574], [2.187, 3.035, 7.635], [2.173, 4.595, 5.495], [-0.0, 6.143, 1.099], [-0.0, 7.717, 3.405], [2.167, 9.203, 3.347], [2.256, 10.587, 1.099], [0.0, 6.106, 5.495], [-0.0, 7.717, 7.585], [2.167, 9.203, 7.642], [2.158, 10.734, 5.495], [4.32, -0.001, 1.099], [4.32, 1.483, 3.308], [6.452, 3.035, 3.354], [6.478, 4.379, 1.099], [4.32, 0.009, 5.495], [4.32, 1.483, 7.682], [6.452, 3.035, 7.635], [6.466, 4.595, 5.495], [4.32, 6.147, 1.099], [4.32, 7.7, 3.415], [6.472, 9.203, 3.347], [6.383, 10.587, 1.099], [4.32, 6.109, 5.495], [4.32, 7.7, 7.574], [6.472, 9.203, 7.642], [6.481, 10.734, 5.495]]}}, "superlattice_before_relaxing": {"cell_A": [[8.639, 0.0, 0.0], [0.0, 12.218, 0.0], [0.0, 0.0, 34.862]], "symbols": ["Ga", "Sb", "Ga", "Sb", "Ga", "Sb", "Ga", "Sb", "Ga", "Sb", "Ga", "Sb", "Ga", "Sb", "Ga", "Sb", "Ga", "Sb", "Ga", "Sb", "Ga", "Sb", "Ga", "Sb", "Ga", "Sb", "Ga", "Sb", "Ga", "Sb", "Ga", "Sb", "Ga", "Sb", "Ga", "Sb", "Ga", "Sb", "Ga", "Sb", "Ga", "Sb", "Ga", "Sb", "Ga", "Sb", "Ga", "Sb", "Ga", "Sb", "Ga", "Sb", "Ga", "Sb", "Ga", "Sb", "Ga", "Sb", "Ga", "Sb", "Ga", "Sb", "Ga", "Sb", "Hg", "Te", "Zn", "Te", "Zn", "Te", "Zn", "Te", "Hg", "Te", "Zn", "Te", "Zn", "Te", "Zn", "Te", "Zn", "Te", "Zn", "Te", "Zn", "Te", "Zn", "Te", "Hg", "Te", "Zn", "Te", "Zn", "Te", "Zn", "Te", "Hg", "Te", "Zn", "Te", "Zn", "Te", "Zn", "Te", "Hg", "Te", "Zn", "Te", "Zn", "Te", "Zn", "Te", "Zn", "Te", "Zn", "Te", "Zn", "Te", "Zn", "Te", "Hg", "Te", "Zn", "Te", "Zn", "Te", "Zn", "Te"], "positions_A": [[0.0, -0.0, 1.08], [0.0, 1.527, 3.24], [2.16, 3.054, 3.24], [2.16, 4.582, 1.08], [0.0, -0.0, 5.4], [0.0, 1.527, 7.56], [2.16, 3.054, 7.56], [2.16, 4.582, 5.4], [0.0, -0.0, 9.719], [0.0, 1.527, 11.879], [2.16, 3.054, 11.879], [2.16, 4.582, 9.719], [0.0, -0.0, 14.039], [0.0, 1.527, 16.199], [2.16, 3.054, 16.199], [2.16, 4.582, 14.039], [0.0, 6.109, 1.08], [0.0, 7.636, 3.24], [2.16, 9.164, 3.24], [2.16, 10.691, 1.08], [0.0, 6.109, 5.4], [0.0, 7.636, 7.56], [2.16, 9.164, 7.56], [2.16, 10.691, 5.4], [0.0, 6.109, 9.719], [0.0, 7.636, 11.879], [2.16, 9.164, 11.879], [2.16, 10.691, 9.719], [0.0, 6.109, 14.039], [0.0, 7.636, 16.199], [2.16, 9.164, 16.199], [2.16, 10.691, 14.039], [4.32, -0.0, 1.08], [4.32, 1.527, 3.24], [6.48, 3.054, 3.24], [6.48, 4.582, 1.08], [4.32, -0.0, 5.4], [4.32, 1.527, 7.56], [6.48, 3.054, 7.56], [6.48, 4.582, 5.4], [4.32, -0.0, 9.719], [4.32, 1.527, 11.879], [6.48, 3.054, 11.879], [6.48, 4.582, 9.719], [4.32, -0.0, 14.039], [4.32, 1.527, 16.199], [6.48, 3.054, 16.199], [6.48, 4.582, 14.039], [4.32, 6.109, 1.08], [4.32, 7.636, 3.24], [6.48, 9.164, 3.24], [6.48, 10.691, 1.08], [4.32, 6.109, 5.4], [4.32, 7.636, 7.56], [6.48, 9.164, 7.56], [6.48, 10.691, 5.4], [4.32, 6.109, 9.719], [4.32, 7.636, 11.879], [6.48, 9.164, 11.879], [6.48, 10.691, 9.719], [4.32, 6.109, 14.039], [4.32, 7.636, 16.199], [6.48, 9.164, 16.199], [6.48, 10.691, 14.039], [0.0, 0.019, 18.378], [8.639, 1.586, 20.694], [2.187, 3.035, 20.633], [2.161, 4.379, 18.378], [0.0, 0.005, 22.774], [0.0, 1.586, 24.853], [2.187, 3.035, 24.914], [2.173, 4.595, 22.774], [8.639, 6.143, 18.378], [0.0, 7.717, 20.684], [2.167, 9.203, 20.626], [2.256, 10.587, 18.378], [0.0, 6.106, 22.774], [0.0, 7.717, 24.863], [2.167, 9.203, 24.921], [2.158, 10.734, 22.774], [4.32, 12.217, 18.378], [4.32, 1.483, 20.587], [6.452, 3.035, 20.633], [6.478, 4.379, 18.378], [4.32, 0.009, 22.774], [4.32, 1.483, 24.96], [6.452, 3.035, 24.914], [6.466, 4.595, 22.774], [4.32, 6.147, 18.378], [4.32, 7.7, 20.694], [6.472, 9.203, 20.626], [6.383, 10.587, 18.378], [4.32, 6.109, 22.774], [4.32, 7.7, 24.853], [6.472, 9.203, 24.921], [6.481, 10.734, 22.774], [0.0, 0.019, 27.169], [8.639, 1.586, 29.485], [2.187, 3.035, 29.425], [2.161, 4.379, 27.169], [0.0, 0.005, 31.565], [0.0, 1.586, 33.644], [2.187, 3.035, 33.705], [2.173, 4.595, 31.565], [8.639, 6.143, 27.169], [0.0, 7.717, 29.475], [2.167, 9.203, 29.418], [2.256, 10.587, 27.169], [0.0, 6.106, 31.565], [0.0, 7.717, 33.655], [2.167, 9.203, 33.712], [2.158, 10.734, 31.565], [4.32, 12.217, 27.169], [4.32, 1.483, 29.378], [6.452, 3.035, 29.425], [6.478, 4.379, 27.169], [4.32, 0.009, 31.565], [4.32, 1.483, 33.752], [6.452, 3.035, 33.705], [6.466, 4.595, 31.565], [4.32, 6.147, 27.169], [4.32, 7.7, 29.486], [6.472, 9.203, 29.418], [6.383, 10.587, 27.169], [4.32, 6.109, 31.565], [4.32, 7.7, 33.644], [6.472, 9.203, 33.712], [6.481, 10.734, 31.565]]}, "superlattice_after_relaxing": {"cell_A": [[8.639, 0.0, 0.0], [0.0, 12.218, 0.0], [0.0, 0.0, 34.862]], "symbols": ["Ga", "Sb", "Ga", "Sb", "Ga", "Sb", "Ga", "Sb", "Ga", "Sb", "Ga", "Sb", "Ga", "Sb", "Ga", "Sb", "Ga", "Sb", "Ga", "Sb", "Ga", "Sb", "Ga", "Sb", "Ga", "Sb", "Ga", "Sb", "Ga", "Sb", "Ga", "Sb", "Ga", "Sb", "Ga", "Sb", "Ga", "Sb", "Ga", "Sb", "Ga", "Sb", "Ga", "Sb", "Ga", "Sb", "Ga", "Sb", "Ga", "Sb", "Ga", "Sb", "Ga", "Sb", "Ga", "Sb", "Ga", "Sb", "Ga", "Sb", "Ga", "Sb", "Ga", "Sb", "Hg", "Te", "Zn", "Te", "Zn", "Te", "Zn", "Te", "Hg", "Te", "Zn", "Te", "Zn", "Te", "Zn", "Te", "Zn", "Te", "Zn", "Te", "Zn", "Te", "Zn", "Te", "Hg", "Te", "Zn", "Te", "Zn", "Te", "Zn", "Te", "Hg", "Te", "Zn", "Te", "Zn", "Te", "Zn", "Te", "Hg", "Te", "Zn", "Te", "Zn", "Te", "Zn", "Te", "Zn", "Te", "Zn", "Te", "Zn", "Te", "Zn", "Te", "Hg", "Te", "Zn", "Te", "Zn", "Te", "Zn", "Te"], "positions_A": [[0.0, 0.015, 1.125], [0.0, 1.628, 3.208], [2.162, 3.154, 3.199], [2.161, 4.617, 1.011], [0.0, 0.089, 5.353], [-0.0, 1.62, 7.507], [2.162, 3.144, 7.533], [2.161, 4.668, 5.37], [-0.0, 0.093, 9.657], [-0.0, 1.634, 11.801], [2.159, 3.16, 11.866], [2.161, 4.676, 9.693], [-0.0, 0.099, 13.935], [-0.0, 1.631, 16.059], [2.206, 3.05, 16.143], [2.171, 4.677, 14.046], [0.0, 6.12, 1.12], [0.0, 7.738, 3.203], [2.161, 9.268, 3.201], [2.157, 10.726, 1.009], [0.0, 6.197, 5.352], [-0.0, 7.731, 7.51], [2.161, 9.257, 7.531], [2.16, 10.781, 5.37], [-0.0, 6.199, 9.66], [-0.0, 7.714, 11.826], [2.155, 9.25, 11.858], [2.158, 10.782, 9.696], [0.0, 6.196, 13.989], [-0.0, 7.773, 16.098], [2.175, 9.243, 16.124], [2.164, 10.812, 14.001], [4.32, 0.012, 1.103], [4.32, 1.622, 3.198], [6.478, 3.154, 3.199], [6.478, 4.617, 1.01], [4.32, 0.089, 5.356], [4.32, 1.613, 7.523], [6.477, 3.144, 7.533], [6.479, 4.668, 5.37], [4.32, 0.093, 9.691], [4.32, 1.636, 11.845], [6.48, 3.16, 11.866], [6.479, 4.676, 9.693], [4.32, 0.119, 14.004], [4.32, 1.488, 16.25], [6.434, 3.05, 16.143], [6.468, 4.677, 14.046], [4.32, 6.121, 1.128], [4.32, 7.738, 3.208], [6.479, 9.268, 3.201], [6.482, 10.726, 1.009], [4.32, 6.197, 5.352], [4.32, 7.731, 7.505], [6.479, 9.257, 7.531], [6.48, 10.781, 5.37], [4.32, 6.201, 9.653], [4.32, 7.733, 11.801], [6.485, 9.25, 11.858], [6.481, 10.782, 9.696], [4.32, 6.206, 13.941], [4.32, 7.739, 16.07], [6.464, 9.243, 16.124], [6.475, 10.812, 14.001], [-0.0, 0.078, 18.263], [8.639, 1.459, 20.73], [2.174, 2.917, 20.684], [2.157, 4.352, 18.462], [-0.0, -0.104, 22.818], [0.0, 1.477, 24.903], [2.184, 2.932, 24.953], [2.172, 4.49, 22.815], [8.639, 6.177, 18.272], [-0.0, 7.591, 20.724], [2.167, 9.069, 20.679], [2.235, 10.546, 18.459], [-0.0, 6.001, 22.818], [-0.0, 7.614, 24.908], [2.169, 9.097, 24.955], [2.162, 10.629, 22.81], [4.32, 12.181, 18.383], [4.32, 1.389, 20.639], [6.466, 2.917, 20.684], [6.483, 4.352, 18.462], [4.32, -0.089, 22.816], [4.32, 1.387, 25.0], [6.456, 2.932, 24.953], [6.468, 4.49, 22.815], [4.32, 6.175, 18.269], [4.32, 7.575, 20.725], [6.473, 9.069, 20.679], [6.404, 10.546, 18.459], [4.32, 6.004, 22.815], [4.32, 7.591, 24.903], [6.47, 9.097, 24.955], [6.477, 10.629, 22.81], [0.0, -0.071, 27.233], [8.639, 1.483, 29.563], [2.186, 2.93, 29.437], [2.16, 4.286, 27.2], [-0.0, -0.088, 31.656], [0.0, 1.51, 33.763], [2.161, 3.065, 33.783], [2.167, 4.505, 31.56], [8.639, 6.056, 27.226], [0.0, 7.641, 29.528], [2.171, 9.119, 29.44], [2.257, 10.492, 27.196], [0.0, 6.015, 31.601], [0.0, 7.593, 33.74], [2.156, 9.157, 33.795], [2.16, 10.631, 31.599], [4.32, 12.119, 27.199], [4.32, 1.381, 29.407], [6.453, 2.93, 29.437], [6.48, 4.286, 27.2], [4.32, -0.082, 31.599], [4.32, 1.508, 33.723], [6.479, 3.065, 33.783], [6.473, 4.505, 31.56], [4.32, 6.059, 27.239], [4.32, 7.613, 29.562], [6.469, 9.119, 29.44], [6.382, 10.492, 27.196], [4.32, 6.018, 31.647], [4.32, 7.607, 33.762], [6.483, 9.157, 33.795], [6.479, 10.631, 31.599]]}, "run_times": ["r²SCAN+rVV10 relaxation of a strained layer in VASP, 2 runs (4 to 32 atoms): 118 to 1,108 s each on 16 vCPUs (AMD EPYC).", "r²SCAN and HSE06 levels of a strained layer in VASP, 2 runs (4 to 32 atoms): 167 to 2,292 s each on 16 vCPUs (Intel Xeon).", "r²SCAN levels of a strained layer, without and with spin–orbit coupling, in VASP, 2 runs (4 to 32 atoms): 142 to 980 s each on 16 vCPUs (AMD EPYC, Intel Xeon).", "r²SCAN relaxation of the superlattice in VASP (128 atoms): 3,007 s on 60 vCPUs (Intel Xeon)."]}